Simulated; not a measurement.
{"title": "Further dissociation, on bare W(110): first CoCp(CO)₂ dissociates at its bond to CO; and in this step the fragment gives CO to the face", "sort": "further dissociation", "process": "Steps of this sort occur in chemical vapour and atomic layer deposition. These molecules and this surface are one of many combinations that were calculated for comparison, and need not be a working process.", "equation": "Co(C₅H₅)(CO)* → Co(C₅H₅)* + CO*", "notation": "A star marks what is bound to the surface. Cp is cyclopentadienyl and CO is carbonyl.", "surface": "bare W(110), carrying the product of CoCp(CO)₂ → Co(C₅H₅)(CO)* + CO*. Its Co atom is bonded to four W of the face's own", "molecules": ["CoCp(CO)₂, dicarbonyl(cyclopentadienyl)cobalt"], "series": [{"series": "on several surfaces: first CoCp(CO)₂ dissociates at its bond to CO; and in this step the fragment gives CO to the face", "what_changes": "the surface", "here": "bare W(110)"}, {"series": "on bare W(110): CoCp(CO)₂ loses one CO after another, the first as it arrives from the gas", "what_changes": "the number of ligands already lost", "here": 1}], "method": {"slab": "The slab was cut from the bulk crystal, with 4 atomic layers. The lowest 2 are held at the bulk's places. The cell has r²SCAN+rVV10's own lattice constants. For this record DFT relaxed all but the 32 held atoms of the slab's 79 (CoW₆₄C₇H₅O₂), in a periodic cell of 10.95 by 10.95 Å at 109° (1.13 nm²) that is 22.5 Å high.", "dft": "Plane-wave PAW DFT in our DFT code, with a cutoff of 540 eV (around which the plane waves fade out), a 3×3 mesh of k-points centred on Γ, Gaussian smearing of 0.2 eV and a dipole correction. Structures were converged on r²SCAN+rVV10's own forces, to 0.03 eV/Å unless a doubt says otherwise, by our optimiser, in which a learned potential only chooses the next point. Each energy is then a single point with a search for lower electronic states, magnetic ones included. The values in rev-vdW-DF2 and RPBE are such single points on r²SCAN+rVV10's structures, and not those methods' own minima or saddles. RPBE has no dispersion term, so can put a state that dispersion binds, as it does a large adsorbed molecule, far too high.", "search": "Paths were searched with the potential PET-MAD (PET-MAD-S 1.6, learned from r²SCAN without spin), with D3(BJ) added. From 3 choices of reacting atoms it relaxed 235 poses with the bonds half made, tried to climb from 20 of them to saddles, and drove the bonds from 20 other starts, and found 19 paths, repeats included. The choices were of these sorts: towards a W atom bonded to two C, one Co and ten W; towards a W atom bonded to one C, one Co and ten W; towards a W atom bonded to one C, one O and ten W. A second learned potential made 130 further searches for saddles. The path that is given began as the second potential's proposal. 5 of the lowest paths were then tried in DFT. The record gives one that runs downhill from the gas if there is one, and otherwise the lowest, preferring those without side reactions. Each saddle has a negative curvature in DFT, and was followed down on both sides. A lower path, or another reaction altogether, may exist.", "zero_point_terms": "They are harmonic, from the vibrations of 6 atoms at and around the reacting bonds, with all the others held. Each is for r²SCAN+rVV10's own states, and needn't suit a method whose value is between others.", "warnings": "The optimiser's points go through the program's interface for dynamics, which can warn of a trajectory's energy whenever the search jumps to an unrelated structure. A real change of electronic state at a given structure shows against its single point, and is then listed as a doubt."}, "known_errors": ["This sort of step hasn't been checked against measurements. Where 17 of our saddles' energies from the gas were set against experiments, mostly for small molecules on silicon and metals, r²SCAN+rVV10 was off by 0.38 eV on average (70% of their mean size), and too low in 16. On the same structures the error was 0.30 eV (55%) in rev-vdW-DF2, 0.28 eV (51%) in RPBE.", "In 97 random steps of this kind, searched with one potential, a second search with twice the tries found a path more than 0.1 eV lower, or one with no barrier, in 16, where barriers averaged 0.9 eV. Three slower ones hadn't ended, and neither search can find a mechanism that wasn't among its routes.", "On our structures, mostly of non-metals, VASP's single points repeated 133 of r²SCAN+rVV10's barriers to 0.008 eV on average (1% of their mean size), and 159 reaction energies to 0.012 eV (1%). A finer k-mesh moved such values by under 0.01 eV on average (under 1%), and by 0.17 eV at most.", "Energies are electronic ones, extrapolated to no smearing, with no zero-point, thermal or entropy terms and no spin–orbit coupling. They hold for this slab and coverage, and the slab's size wasn't varied for this case."], "reacting_bonds": {"site_and_mechanism": "towards a W atom bonded to two C, one Co and ten W", "bonds_to_break": ["Co65–C76"]}, "outcome": "One saddle was found on the path.", "values": [{"quantity": "barrier", "definition": "The energy of the saddle less that of the surface before the step.", "eV": {"r²SCAN+rVV10": 0.44, "rev-vdW-DF2": 0.46, "RPBE": 0.44}, "agreement": "The slab's 2 methods with dispersion span 0.02 eV, or 5% of r²SCAN+rVV10's value.", "zero_point_term_to_add_eV": {"r²SCAN+rVV10": -0.02}}, {"quantity": "reverse barrier", "definition": "The energy of the saddle less that of the path's end.", "eV": {"r²SCAN+rVV10": 0.0, "rev-vdW-DF2": 0.01, "RPBE": 0.0}, "agreement": "The slab's 2 methods with dispersion span 0.01 eV.", "zero_point_term_to_add_eV": {"r²SCAN+rVV10": -0.01}}, {"quantity": "reaction energy", "definition": "The energy of the path's end less that of the surface before the step. It's negative where the step releases energy. The product is the minimum in which this path ends, and may not be the lowest.", "eV": {"r²SCAN+rVV10": 0.44, "rev-vdW-DF2": 0.45, "RPBE": 0.43}, "agreement": "The slab's 2 methods with dispersion agree on the sign, and span 0.01 eV, or 2% of r²SCAN+rVV10's value. RPBE, without dispersion, has the same sign as r²SCAN+rVV10.", "zero_point_term_to_add_eV": {"r²SCAN+rVV10": -0.01}}, {"quantity": "reaction energy to the lowest product found", "definition": "The same equation's energy, to the lowest product of a separate search over sites and conformers, which a learned potential proposed and DFT relaxed. No path to that product was calculated. This case's series take this value. Its route or site, before it relaxed: towards a W atom bonded to two C, one Co and ten W. In it C76 is bonded to O77, W62 and W63.", "eV": {"r²SCAN+rVV10": 0.04, "rev-vdW-DF2": 0.03, "RPBE": -0.08}, "agreement": "The slab's 2 methods with dispersion agree on the sign, and span 0.01 eV. RPBE, without dispersion, has the opposite sign to r²SCAN+rVV10."}], "rate_constants": {"about": "log₁₀ of rates in s⁻¹ over one saddle at one site, by harmonic transition-state theory. Each takes its method's energies, and r²SCAN+rVV10's quantum vibrations of the atoms that the zero-point terms cover, with those under 50 cm⁻¹ raised to that. The spread is that of the methods with dispersion. It isn't the whole error, since tunnelling, other paths, anharmonic motion and the other atoms' entropy are left out. None is given where a barrier is too low for the theory, or from a molecule that the method binds by under 3kT. They haven't been checked against measurements, and aren't rates of growth or etching.", "tables": [{"of": "From the surface before the step over the saddle.", "rates": [{"celsius": 100, "log10_per_second": {"r²SCAN+rVV10": 7.3, "rev-vdW-DF2": 7.0, "RPBE": 7.3}, "spread_in_decades": 0.3}, {"celsius": 200, "log10_per_second": {"r²SCAN+rVV10": 8.5, "rev-vdW-DF2": 8.3, "RPBE": 8.6}, "spread_in_decades": 0.2}, {"celsius": 300, "log10_per_second": {"r²SCAN+rVV10": 9.4, "rev-vdW-DF2": 9.2, "RPBE": 9.4}, "spread_in_decades": 0.2}, {"celsius": 400, "log10_per_second": {"r²SCAN+rVV10": 10.0, "rev-vdW-DF2": 9.8, "RPBE": 10.0}, "spread_in_decades": 0.2}]}]}, "notes": ["rev-vdW-DF2's values are less sure, since the program warned of the surface before the step (density in vacuum).", "RPBE's values are less sure, since the program warned of the surface before the step (density in vacuum)."], "states": {"about": "All of these are r²SCAN+rVV10's, unless a key names another method. An atom's number is its place in the cell, and a bonded neighbour is any atom within about 1.3 times the sum of the covalent radii, which at a saddle can be a mere contact. Energies count from the surface before the step, with any arriving gas far away. An imaginary wavenumber is from DFT's curvature along a direction that the optimiser's model gave, so its size is a lower limit. Stiff vibrations are the harmonic ones above 1300 cm⁻¹, of the atoms around the reacting bonds alone. A d band's centre is taken from 10 eV below the Fermi level to 5 eV above. The dipole is the whole cell's, and is positive where its positive end is on top.", "in_order": [{"state": "the surface before the step", "is": "a minimum", "energy_eV": 0.0, "lengths_Å": {"Co65–C76": 1.92}, "bonded_neighbours_Å": {"Co65": "C76 1.92, C69 2.05, C68 2.07, C70 2.08, C67 2.08, C66 2.10, W51 2.45, W56 2.57, W52 2.76, W55 3.01", "C76": "O77 1.32, Co65 1.92, W52 2.09, W51 2.25, W63 2.27"}, "bader_charges_e": {"Co65": 0.2, "C76": -0.14}, "work_function_eV": 4.39, "d_band_centres_from_the_fermi_level_eV": {"Co65": -1.67}, "dipole_e_Å": 0.42}, {"state": "the path's start", "is": "a minimum", "energy_eV": 0.0, "lengths_Å": {"Co65–C76": 1.93}}, {"state": "the saddle", "is": "a saddle", "energy_eV": 0.44, "lengths_Å": {"Co65–C76": 2.7}, "imaginary_wavenumber_per_cm": 73, "stiff_vibrations_per_cm": [1449], "bonded_neighbours_Å": {"Co65": "C69 2.03, C70 2.08, C68 2.09, C66 2.11, C67 2.12, W56 2.40, W51 2.41, W55 2.76, W52 2.84", "C76": "O77 1.25, W52 1.99, W63 2.22, W51 2.65"}, "bader_charges_e": {"Co65": 0.0, "C76": 0.1}, "work_function_eV": 4.46, "dipole_e_Å": 0.38, "other_bonds_since_the_reactants": "W61–O79 formed"}, {"state": "the path's end", "is": "a minimum", "energy_eV": 0.44, "lengths_Å": {"Co65–C76": 2.96}, "stiff_vibrations_per_cm": [1461], "bonded_neighbours_Å": {"Co65": "C69 2.04, C70 2.08, C68 2.10, C66 2.10, C67 2.12, W56 2.37, W51 2.41, W55 2.70, W52 2.87", "C76": "O77 1.25, W52 1.99, W63 2.20, W64 2.59"}, "bader_charges_e": {"Co65": -0.04, "C76": 0.11}, "work_function_eV": 4.49, "dipole_e_Å": 0.36, "other_bonds_since_the_reactants": "W61–O79 and W64–C76 formed, and W51–C76 parted"}]}, "structures": {"about": "Positions in Å of the reacting groups and the atoms that hold them, with the vacuum along +z. The slab is periodic in its plane, so two bonded atoms may be printed a cell apart. The minima and saddles are r²SCAN+rVV10's.", "the path's start": "W51 5.52 -0.09 12.60; W52 4.59 2.58 12.73; W63 2.76 0.02 12.81; W64 1.77 2.60 12.70; Co65 6.17 1.24 14.55; C76 4.31 1.05 14.11; O77 3.31 0.46 14.75", "the saddle": "W51 5.48 -0.07 12.67; W52 4.58 2.53 12.78; W63 2.73 -0.01 12.73; W64 1.81 2.59 12.67; Co65 6.46 1.22 14.46; C76 3.78 1.34 14.15; O77 3.10 0.57 14.87", "the path's end": "W51 5.48 -0.07 12.69; W52 4.59 2.52 12.79; W63 2.72 -0.02 12.72; W64 1.81 2.60 12.66; Co65 6.54 1.21 14.44; C76 3.60 1.43 14.13; O77 2.96 0.65 14.87"}, "run_times": ["search for the lowest product with the learned potential PET-MAD and D3(BJ), 2 runs (79 atoms): 210 to 364 s each on 16 vCPUs (AMD EPYC, Intel Xeon).", "first guesses at the step's saddles with the learned potential PET-MAD and D3(BJ), 2 runs (79 atoms): 186 to 206 s each on 16 vCPUs (AMD EPYC, Intel Xeon).", "relaxations with a learned potential, and not DFT, 2 runs (79 atoms): 12 to 28 s each on one shared H100.", "checks of the proposed structures with the learned potential PET-MAD and D3(BJ), 3 runs (79 atoms): 25 to 67 s each on 8 vCPUs (AMD EPYC, Intel Xeon).", "r²SCAN+rVV10 relaxation in our DFT code, with the learned potential PET-MAD choosing the steps, 8 runs (64 to 79 atoms): 151 to 833 s each on 16 vCPUs (AMD EPYC, Intel Xeon).", "r²SCAN+rVV10 single point in our DFT code, with a search for lower electronic states, 11 runs (64 to 79 atoms): 541 to 1,986 s each on 16 vCPUs (AMD EPYC, Intel Xeon).", "r²SCAN+rVV10 relaxation of a molecule in our DFT code, with the learned potential PET-MAD choosing the steps, 2 runs (15 atoms): 43 to 126 s each on 8 vCPUs (AMD EPYC).", "r²SCAN+rVV10 single point of a molecule in our DFT code, with a search for lower electronic states (15 atoms): 55 s on 8 vCPUs (AMD EPYC).", "search for the step's paths with the learned potential PET-MAD and D3(BJ) (79 atoms): 2,599 s on 16 vCPUs (Intel Xeon).", "searches for saddles and their ends with a learned potential, and not DFT, 3 runs (79 atoms): 8 to 636 s each on one shared H100.", "turning groups about their bonds, with no energies: 3 s on 4 vCPUs (AMD EPYC).", "r²SCAN+rVV10 search for saddles and their ends in our DFT code, with the learned potential PET-MAD choosing the steps (79 atoms): 5,389 s on 16 vCPUs (AMD EPYC).", "rev-vdW-DF2 single point in our DFT code, with a search for lower electronic states, 2 runs (79 atoms): 329 to 1,162 s each on 16 vCPUs (AMD EPYC, Intel Xeon).", "RPBE single point in our DFT code, with a search for lower electronic states, 2 runs (79 atoms): 298 to 481 s each on 16 vCPUs (AMD EPYC, Intel Xeon).", "rev-vdW-DF2 single points on 2 structures in our DFT code, with a search for lower electronic states (79 atoms): 710 s on 16 vCPUs (AMD EPYC).", "RPBE single points on 2 structures in our DFT code, with a search for lower electronic states (79 atoms): 1,349 s on 16 vCPUs (Intel Xeon).", "r²SCAN+rVV10 force constants by finite differences in our DFT code, 3 runs (79 atoms): 995 to 2,193 s each on 16 vCPUs (AMD EPYC, Intel Xeon)."]}